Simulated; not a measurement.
{"formula": "Sc2Mg3Cu4", "space_group": "P-3m1", "property": "Bader charges", "method": {"name": "r²SCAN, with Bader's analysis of the density", "program": "our DFT code", "known_error": "In our tests on over 100 crystals, our DFT code's and VASP's mean charges of an element differed by 0.01 e in the median, and by about 0.3 e at most, in perchlorates, where our DFT code's match a calculation with all the electrons."}, "notes": ["Sites are numbered by element in the order of the structure's list, and are given only where an element's atoms differ by 0.05 e or more.", "A Bader charge is not an oxidation state: in a salt it's usually smaller, and in an alloy it also counts how the atoms share the space.", "Our own script averages the atoms' charges, and gives any maximum of the density on a bond between two like atoms of a non-metal or metalloid to those atoms.", "Electrons between the atoms, as in an electride, count as an atom's unless the density has a maximum there."], "values": {"mean_charges_e": {"Sc": 1.45, "Mg": 1.47, "Cu": -1.83}, "charges_of_unlike_sites_e": {"Mg1": 1.53, "Mg2": 1.45, "Cu1": -2.01, "Cu2": -1.65}, "mean_basin_volumes_Å3": {"Sc": 12.2, "Mg": 6.5, "Cu": 26.5}}, "structure": {"cell": {"a": 4.517, "c": 8.485}, "sites": [["Sc", "2d", "1/3", "2/3", 0.2099], ["Mg", "1a", 0, 0, 0], ["Mg", "2d", "1/3", "2/3", 0.5805], ["Cu", "2c", 0, 0, 0.3543], ["Cu", "2d", "1/3", "2/3", 0.8987]], "relaxed_in": "r²SCAN", "starting_structure": "a calculated one from the Alexandria database"}, "ground_state": {"method": "r²SCAN", "program": "our DFT code", "energy_above_hull_meV_per_atom": 47, "magnetic_order": "none"}, "run_times": {"this_property": ["Our DFT code, r²SCAN single point with Bader charges (9 atoms, 726 k-points): 22 s on 4 vCPUs (AMD EPYC)."]}}